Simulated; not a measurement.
{"formula": "BaMgGe", "space_group": "P4/nmm", "property": "plasma frequency and Fermi velocity", "method": {"name": "r²SCAN", "program": "The DFT code and BoltzTraP2 26.3.1", "known_error": "In our tests on 28 metals, its plasma frequencies missed the measured ones by 13% in the median and were mostly too high, most of all in the magnets Fe and FeSn, at 1.7 and 2.6 times the measured."}, "notes": ["BoltzTraP2 interpolated the bands from 780 irreducible k-points. The sums over the Fermi surface are at 300 K, without spin–orbit coupling. The plasma frequency is Drude's, unscreened. All electrons are taken to have one mean free path λ, which isn't calculated. Correlations that make electrons heavier are left out."], "caution": "Some of these results are doubtful; see the notes after them.", "values": {"plasma_frequency_eV": 1.17, "rms_fermi_velocity_1e5_m_per_s": 4.48, "resistivity_times_mean_free_path_1e-16_ohm_m2": 168, "lowest_plasma_frequency_eV": 0.75, "highest_plasma_frequency_eV": 1.34, "resistivity_times_mean_free_path_along_best_axis_1e-16_ohm_m2": 137, "resistivity_times_mean_free_path_along_worst_axis_1e-16_ohm_m2": 302}, "structure": {"origin_choice": 2, "cell": {"a": 4.675, "c": 7.901}, "sites": [["Ba", "2c", 0.25, 0.25, 0.3378], ["Mg", "2a", 0.75, 0.25, 0], ["Ge", "2c", 0.25, 0.25, 0.7951]], "relaxed_in": "r²SCAN", "starting_structure": "a measured one from the Crystallography Open Database"}, "ground_state": {"method": "r²SCAN", "program": "dft", "energy_above_hull_meV_per_atom": 0, "magnetic_order": "none"}, "notes_on_the_results": {"notes": ["The plasma frequency is 1.34 eV in the ab plane and 0.75 along c, with a root mean square of 1.17.", "The resistivity times λ is 137 × 10⁻¹⁶ Ω m² in the ab plane and 302 along c, with a harmonic mean of 168.", "In this method it has few carriers, whose number rests on a slight overlap of the bands, so these figures are only rough.", "The remaining notes are on the crystal's structure and ground state.", "Learned potentials relaxed some other structures of this formula and put them higher, and DFT didn't calculate them, so one may still be lower."]}, "run_times": {"this_property": ["r²SCAN single point with band energies, 2 runs (6 atoms, 294 k-points): 18 s (bands at 50 k-points) and 25 s (bands at 126 k-points) on 4 vCPUs (Intel Xeon).", "r²SCAN single point with band energies, 5 runs (6 atoms, 294 k-points): from 5 s (bands at 320 k-points) to 27 s (bands at 780 k-points) on 16 vCPUs (AMD EPYC), summing to 57 s.", "BoltzTraP2, band interpolation and Boltzmann transport, 4 runs (6 atoms, 4 bands): from 2 s (50 irreducible k-points) to 5 s (780 irreducible k-points) on 4 vCPUs (Intel Xeon), summing to 11 s.", "Together these used 19 vCPU-minutes."]}}